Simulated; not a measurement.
{"step": "CH3C(CH)NC(CH3)(O)NC(CH2)CH2* → CH3C(CH)NC(CH3)NC(CH2)CH2* + O*", "face": "Cu(111)", "about": "Part of a network of reactions for the thermal atomic layer deposition of Cu on itself. The slab was cut from the crystal at rev-vdW-DF2's lattice (a = 3.608 Å), and is 6.2 Å thick, with its lowest 50% of atoms held. In rev-vdW-DF2's tests of this slab with Cl, CO and an adatom, a finer k-mesh than the energies' moved an energy of adsorption by up to 0.02 eV (1.4%), a wider cell (where the site was the same) by 0.03 eV (2.2%), and more held layers by 0.04 eV (3.0%), where the percentages are of those energies' mean size.", "method": "Plane-wave PAW DFT in our DFT code. rev-vdW-DF2 made the structures and vibrations, from starts that learned potentials proposed, and r²SCAN+rVV10, optB88-vdW and RPBE are single points on those structures. optB88-vdW is close kin to rev-vdW-DF2, so their agreement shows little, and RPBE has no dispersion, so it binds large fragments too weakly. A star marks what is adsorbed. Each fragment is alone in its cell on a clean face, where a film that grows is crowded and rough. Energies are electronic, with no zero-point energy unless they say so. The slab is Cu100, with its lowest 50 atoms held, in a cell of 1.41 nm² by 25 Å, with a dipole correction. Its k-mesh is 2×2 shifted for structures and 3×3 shifted for energies, which are extrapolated from a Gaussian smearing of 0.2 eV. Each energy had a search for lower electronic states. rev-vdW-DF2's also tested for a magnet, and the other methods have spin only where it found one. Wavenumbers are with the slab held still, so by the reduced mass the stretch of a bond to one of its atoms is too low, by up to about half where that atom is much the lighter. Reactants and products are each at their lowest found, and apart, from runs that aren't among those timed here. Atoms count as bonded within 1.22 times the sum of their covalent radii plus 0.1 Å, and hollows of different stacking aren't told apart.", "search": "The learned potential PET-MAD began 18 scans and 40 guesses with the bonds half made, and refined the lowest, which it also tried at 24 other places. Another learned potential climbed from 32 copies of the lowest tops. DFT tried 3 of the lowest paths, and a lower one may exist. Moves between sites and conformers are taken to be faster than the step. One calculator jumped between all these structures, which is the likely cause of any warning on its trajectory's energy.", "known_errors": ["Against 15 barriers of small molecules on Ru, Rh, Ir and NiAl, derived from measurements (three are those of functionals that match molecular beams, one of them RPBE), the mean absolute error was 0.41 eV (46% of the mean size) in rev-vdW-DF2, 0.50 (55%) in r²SCAN+rVV10, 0.35 (39%) in optB88-vdW and 0.16 (18%) in RPBE. On average rev-vdW-DF2 put the 7 from the gas 0.56 eV (77%) too low, the 5 splittings on the surface 0.29 eV (31%) too low and the 3 recombinations 0.28 eV (22%) too high. In rev-vdW-DF2, 29 differences between them of over 0.2 eV (0.87 on average) were 58% off, and 86% had the right sign. So rev-vdW-DF2 missed our pass mark (0.2 eV and 25%, with differences under 50% off and 85% right in sign). RPBE met it. Trends between faces are barely tested. No measured case had a halogen, a precursor or a large ligand, or was on Mo or a silicide.", "A random 162 steps were searched again on PET-MAD alone, about three times as hard and from another seed. In rev-vdW-DF2 its top was over 0.1 eV lower (about 14% of a typical barrier) in 24, and that much higher in 11. Only 10 of the lower ones were converged saddles that lead to the products, and those were at most 0.5 eV lower.", "As a test of the program alone, VASP made r²SCAN+rVV10 single points on the same structures for 1099 steps of smaller fragments without spin. Its barriers differed from our DFT code's by a mean 0.004 eV (0.6% of their mean size), and by at most 0.03."], "outcome": "The top is a saddle that was converged on DFT's forces, with a negative curvature along its mode. DFT relaxations from its two sides gave the structures before and after it. Those could stop at 0.05 eV/Å, so either may be a shelf and no true minimum.", "top_above_the_reactants_eV": {"rev-vdW-DF2": 0.32, "r²SCAN+rVV10": 0.36, "optB88-vdW": 0.31, "RPBE": 0.34, "range": "0.05 eV, 15% of their mean size (0.05 eV without RPBE)"}, "reaction_energy_eV": {"rev-vdW-DF2": -0.64, "r²SCAN+rVV10": -0.64, "optB88-vdW": -0.7, "RPBE": -0.93, "range": "0.29 eV, 40% of their mean size (0.06 eV without RPBE)", "signs": "agree"}, "rates": {"about": "By transition-state theory, at kT/h over the highest in free energy of the top and the two sides, with no tunnelling, diffusion or count of equivalent paths. Where two fragments meet, a constant is per site, and is to be multiplied by both coverages. The adsorbate's atoms vibrate harmonically on a rigid slab, with imaginary modes and those under 50 cm⁻¹ raised to that, which understates the entropy of what is loosely bound.", "°C": [200, 300, 400], "forward": {"rev-vdW-DF2_zero_point_change_to_the_top_eV": -0.02, "rev-vdW-DF2_prefactor_over_the_top_at_300_°C_per_s": "8.6e+12", "log10_rate_constant_per_s": {"rev-vdW-DF2": [9.7, 10.3, 10.7], "r²SCAN+rVV10": [9.3, 10.0, 10.5], "optB88-vdW": [9.8, 10.4, 10.8], "RPBE": [9.5, 10.2, 10.6], "range": [0.5, 0.4, 0.3], "range_without_RPBE": [0.5, 0.4, 0.3]}}, "backward": {"rev-vdW-DF2_zero_point_change_to_the_top_eV": -0.03, "rev-vdW-DF2_prefactor_over_the_top_at_300_°C_per_s": "1.8e+12", "log10_rate_constant_per_s": {"rev-vdW-DF2": [2.3, 4.1, 5.3], "r²SCAN+rVV10": [1.9, 3.8, 5.0], "optB88-vdW": [1.7, 3.6, 4.9], "RPBE": [-1.0, 1.3, 3.0], "range": [3.3, 2.8, 2.3], "range_without_RPBE": [0.6, 0.5, 0.4]}}}, "in_rev-vdW-DF2": {"apart": {"CH3C(CH)NC(CH3)(O)NC(CH2)CH2*": "C to 2 Cu; N to 1 Cu (×2); O to 2 Cu; C to 1 Cu (×3)", "CH3C(CH)NC(CH3)NC(CH2)CH2*": "C to 2 Cu; N to 1 Cu (×2); C to 1 Cu (×2)", "O*": "O to 3 Cu"}, "along_the_path": {"before": {"eV_against_the_top_on_the_structures_mesh": -0.2, "parting_C9–O14_Å": 1.43, "bonded": "C to 2 Cu; N to 1 Cu; O to 2 Cu; N to 2 Cu; C to 1 Cu (×3)"}, "top": {"eV_against_the_top_on_the_structures_mesh": 0.0, "parting_C9–O14_Å": 1.77, "bonded": "C to 2 Cu; N to 1 Cu; O to 3 Cu; N to 2 Cu; C to 1 Cu (×3)"}, "after": {"eV_against_the_top_on_the_structures_mesh": -1.03, "parting_C9–O14_Å": 3.28, "bonded": "C to 2 Cu; N to 1 Cu (×2); O to 3 Cu; C to 1 Cu (×2)"}}, "at_the_top": {"bonds_to_the_slab_Å": {"C1–Cu(s)": [2.01, 2.02], "N8–Cu(s)": [1.97], "O14–Cu(s)": [1.94, 2.05, 2.11], "N15–Cu(s)": [2.1, 2.22], "C16–Cu(s)": [2.21], "C17–Cu(s)": [2.12], "C20–Cu(s)": [2.12]}, "own_bonds_Å": {"C1–C3": 1.42, "C3–C4": 1.51, "C3–N8": 1.35, "N8–C9": 1.4, "C9–C10": 1.51, "C9–O14": 1.77, "C9–N15": 1.42, "N15–C16": 1.4, "C16–C17": 1.43, "C16–C20": 1.45}, "bader_charge_e": -1.8, "bader_charges_e": {"C1": -0.38, "C3": 0.49, "C4": 0.03, "N8": -1.13, "C9": 0.93, "C10": 0.05, "O14": -0.95, "N15": -1.06, "C16": 0.32, "C17": -0.19, "C20": -0.18}, "work_function_eV": {"clean": 5.04, "with_it": 4.17}, "d_band_centre_of_the_bonded_atoms_when_clean_eV": -2.45, "largest_move_of_a_slab_atom_Å": 0.18, "wavenumbers_cm-1": "431i 48 87 107 124 165 171 239 243 268 276 280 305 322 329 350 360 374 432 477 497 509 549 614 628 653 716 728 729 783 799 824 873 935 969 985 990 995 1006 1035 1135 1174 1223 1258 1284 1307 1342 1356 1378 1402 1411 1419 1424 1455 1456 2957 2975 2993 3007 3015 3020 3045 3057 3082 3096 3099", "structure_Å": "C1 0.00 0.00 1.66; H2 -0.07 -0.92 2.25; C3 0.31 1.13 2.45; C4 0.58 0.89 3.92; H5 0.28 -0.13 4.18; H6 0.04 1.59 4.56; H7 1.65 0.99 4.14; N8 0.31 2.35 1.86; C9 0.85 3.57 2.28; C10 1.35 3.76 3.70; H11 0.52 3.65 4.40; H12 1.77 4.76 3.83; H13 2.14 3.03 3.94; O14 2.36 3.61 1.34; N15 0.08 4.64 1.75; C16 0.40 5.98 2.01; C17 -0.72 6.88 2.04; H18 -1.68 6.45 2.31; H19 -0.54 7.89 2.40; C20 1.75 6.51 2.07; H21 1.83 7.49 2.55; H22 2.55 5.81 2.33; Cu(s) 1.25 -0.02 0.07; Cu(s) -1.30 0.03 0.12; Cu(s) -0.06 2.24 -0.06; Cu(s) 2.56 2.18 0.04; Cu(s) 1.25 4.50 -0.14; Cu(s) 3.83 4.50 0.12; Cu(s) -1.29 4.44 0.18; Cu(s) -0.08 6.82 0.01; Cu(s) 2.51 6.77 0.10"}}, "notes": ["Whatever has over nine atoms other than H is in a wider cell than the rest. Each energy is taken against its own cell's clean slab."], "run_times": ["a search for a fragment's poses with the learned potential PET-MAD (122 atoms): 1,346 s on 16 vCPUs (AMD EPYC).", "a search for a step's saddles with the learned potential PET-MAD (122 atoms): 2,875 s on 16 vCPUs (Intel Xeon).", "rev-vdW-DF2 search for a saddle and its ends in our DFT code, with the learned potential PET-MAD choosing the steps (122 atoms): 2,010 s on 16 vCPUs (Intel Xeon).", "rev-vdW-DF2 relaxation of a slab in our DFT code (100 atoms): 52 s on 16 vCPUs (AMD EPYC).", "rev-vdW-DF2 single point on a slab in our DFT code, with a search for lower electronic states, 3 runs (100 to 122 atoms): 39 to 812 s each on 16 vCPUs (AMD EPYC, Intel Xeon).", "r²SCAN+rVV10 single point on a slab in our DFT code, with a search for lower electronic states, 2 runs (100 to 122 atoms): 264 to 564 s each on 16 vCPUs (AMD EPYC).", "optB88-vdW single point on a slab in our DFT code, with a search for lower electronic states, 2 runs (100 to 122 atoms): 194 to 640 s each on 16 vCPUs (Intel Xeon).", "RPBE single point on a slab in our DFT code, with a search for lower electronic states, 2 runs (100 to 122 atoms): 118 to 444 s each on 16 vCPUs (Intel Xeon).", "searches for saddles and their ends with a learned potential, and not DFT (122 atoms): 8 s on one shared H100.", "rev-vdW-DF2 force constants of an adsorbate by finite differences in our DFT code, 4 runs (122 atoms): 1,380 to 2,573 s each on 16 vCPUs (AMD EPYC, Intel Xeon)."]}